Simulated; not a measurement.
{"formula": "MgHf2ZrIr4", "space_group": "R-3m", "property": "Mössbauer parameters", "of": {"nucleus": "193Ir"}, "method": {"name": "r²SCAN", "program": "dft", "known_error": "These runs use the DFT code's usual PAW data, as the ground state did."}, "notes": ["The hyperfine field rests on the calculated magnetic order, leaves out its orbital and dipolar parts, which can be as large, and isn't given as a value. It has hardly been tested at this nucleus, and may be several times off.", "Spin–orbit coupling is left out, which can move the gradients at and beside Hf and Ir. In our tests it moved some heavy elements' by next to nothing, and Bi's in Bi₂Se₃ by over half.", "The gradients are those of the magnetic state, whose order, uneven filling of the orbitals or slight distortion can give a site a gradient or an asymmetry that the structure's symmetry forbids.", "The remaining notes are on the crystal's structure and ground state.", "The magnetic orders were compared without spin–orbit coupling, which is strong on Ir, and can change which is lowest."], "caution": "The crystal's structure or ground state is in some doubt; see the notes after the results.", "values": {"sites": {"Ir1": {"isomer_shift_mm_per_s": 1.02, "quadrupole_splitting_mm_per_s": -0.35, "Vzz_1e21_V_per_m2": -2.26, "asymmetry": 0, "Vzz_axis": "along c (along its bonds to Hf and Mg)", "contact_hyperfine_field_T": null}, "Ir2": {"isomer_shift_mm_per_s": 1.17, "quadrupole_splitting_mm_per_s": 0.82, "Vzz_1e21_V_per_m2": 5.31, "asymmetry": 0, "Vzz_axis": "along c (along its bonds to Hf and Zr)", "contact_hyperfine_field_T": null}}, "mean_isomer_shift_mm_per_s": 1.09}, "structure": {"cell": {"a": 4.587, "c": 22.472}, "sites": [["Mg", "3a", 0, 0, 0], ["Hf", "6c", 0, 0, 0.2549], ["Zr", "3b", 0, 0, 0.5], ["Ir", "6c", 0, 0, 0.1277], ["Ir", "6c", 0, 0, 0.3779]], "relaxed_in": "r²SCAN", "starting_structure": "a calculated one from the Alexandria database"}, "ground_state": {"method": "r²SCAN", "program": "dft", "energy_above_hull_meV_per_atom": 81, "magnetic_order": "ferromagnetic"}, "notes_on_the_results": {"notes": ["The parameters are for atoms at rest. Velocities are for the γ ray of 73 keV. The splitting has the sign of eQVzz, for the ground level's tabulated quadrupole moment Q of +751 mb (Stone, IAEA, INDC(NDS)-0833, 2021). A site's number counts its element's sites in the structure's order.", "At Ir1 the calculation gives a contact hyperfine field of +104.1 T, counted as positive along the crystal's net spin moment.", "At Ir2 the calculation gives a contact hyperfine field of +131.1 T, counted as positive along the crystal's net spin moment.", "By Löwdin's projections in the DFT code, Ir1's d orbitals hold 8.05 electrons, and dxy + dx²−y² − (dxz + dyz)/2 − dz² is −0.06, with z along the axis of Vzz; Ir2's d orbitals hold 8.14 electrons, and dxy + dx²−y² − (dxz + dyz)/2 − dz² is +0.07, with z along the axis of Vzz. These counts move charge from anions to cations, so they compare only between sites with like neighbours, and to about 0.03 electron. A positive imbalance makes Vzz more positive, but uneven p orbitals, which aren't counted, often outweigh it.", "The isomer shift is against Ir metal, from the density at the nucleus by a straight line that is fitted to the measured shifts of 7 sites. So few sites make the known error itself unsure, and five of them are complex ions, which we calculated in salts of our own choice.", "The remaining notes are on the crystal's structure and ground state.", "DFT often gives a metal weak moments that the real one lacks, so this one's may not be real."]}, "run_times": {"this_property": ["r²SCAN single point with electric field gradients (8 atoms, 2,916 k-points, spin-polarised): 65 s on 16 vCPUs (Intel Xeon).", "r²SCAN single point with electric field gradients on a coarser k-mesh as a check (8 atoms, 1,372 k-points, spin-polarised): 6.5 min on 4 vCPUs (Intel Xeon).", "r²SCAN single point (8 atoms, 864 k-points, spin-polarised): 27 s on 16 vCPUs (AMD EPYC).", "Together these used 51 vCPU-minutes."]}}